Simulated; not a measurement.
{"formula": "Na4GaBr5", "space_group": "C2/m", "property": "spin–orbit splittings at the band edges", "method": {"name": "r²SCAN with spin–orbit coupling", "program": "dft", "known_error": "In our tests on 11 semiconductors with no atom heavier than tellurium, r²SCAN's split-off energies were typically 5% under the measured ones (in Carrier and Wei, arXiv:cond-mat/0403409), while its gaps are usually too narrow, and its spin splittings have had only one test against measurement (Sakano et al., arXiv:1205.3005)."}, "notes": ["The bands, and so the gap, were made self-consistent with spin–orbit coupling, with no atom moved.", "The crystal has an inversion, which with time reversal keeps every level twofold, so no band's spins are split.", "Coordinates of k are in the reciprocal axes of the conventional cell.", "The remaining notes are on the crystal's structure and ground state.", "The gap of a halide in r²SCAN+rVV10 is typically 25 to 35% too narrow, by our tests."], "structure": {"cell": {"a": 14.045, "b": 4.202, "c": 10.39, "beta": 119.69}, "sites": [["Na", "4i", 0.2033, 0, 0.7958], ["Na", "4i", 0.4039, 0, 0.6022], ["Ga", "2a", 0, 0, 0], ["Br", "2c", 0, 0, 0.5], ["Br", "4i", 0.2032, 0, 0.3095], ["Br", "4i", 0.3929, 0, 0.1064]], "relaxed_in": "r²SCAN+rVV10", "starting_structure": "a calculated one from the Alexandria database"}, "values": {"r²SCAN_gap_without_the_coupling_eV": 3.82, "r²SCAN_gap_with_the_coupling_eV": 3.81, "valence_top_at": "near k = (0.03, 0.19, 0.49)", "conduction_bottom_at": "zone-boundary point k = (1, 0, −0.5)", "valence_spin_splitting_meV": 0, "valence_spin_splitting_coefficient_α_eV_Å": 0, "conduction_spin_splitting_meV": 0, "conduction_spin_splitting_coefficient_α_eV_Å": 0}, "ground_state": {"method": "r²SCAN+rVV10", "program": "dft", "energy_above_hull_meV_per_atom": 50, "magnetic_order": "none"}, "notes_on_the_results": {"notes": ["Without the coupling, neither edge is a threefold level that lies clear of the other bands, so no split-off energy is given."]}, "run_times": {"this_property": ["r²SCAN single point, 2 runs (10 atoms): 9 s (36 k-points) and 24 s (144 k-points) on 4 vCPUs (Intel Xeon).", "r²SCAN single point with band energies (10 atoms, 36 k-points, bands at 87 k-points): 6 s on 16 vCPUs (Intel Xeon).", "r²SCAN single point with band energies, 2 runs (10 atoms, 36 k-points): 8 s (bands at 15 k-points) and 21 s (bands at 64 k-points) on 4 vCPUs (Intel Xeon).", "r²SCAN+SOC single point with band energies (10 atoms, 36 k-points, with a search for the band edges over many further k-points): 11 s on 16 vCPUs (Intel Xeon).", "Together these used 8.7 vCPU-minutes."]}}